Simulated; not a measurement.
{"title": "Dissociative adsorption, on bare Pd(111): SiH₄ dissociates at its bond to H", "sort": "dissociative adsorption", "process": "Steps of this sort occur in chemical vapour and atomic layer deposition. These molecules and this surface are one of many combinations that were calculated for comparison, and need not be a working process.", "equation": "SiH₄ → SiH₃* + H*", "notation": "A star marks what is bound to the surface.", "surface": "bare Pd(111)", "molecules": ["SiH₄, silane"], "series": [{"series": "on several surfaces: SiH₄ dissociates at its bond to H", "what_changes": "the surface", "here": "bare Pd(111)"}], "method": {"slab": "The slab was cut from the bulk crystal, with 4 atomic layers. The lowest 2 are held at the bulk's places. The cell has r²SCAN+rVV10's own lattice constants. For this record DFT relaxed all but the 32 held atoms of the slab's 64 (Pd₆₄), in a periodic cell of 11.00 by 11.00 Å at 120° (1.05 nm²) that is 25 Å high.", "dft": "Plane-wave PAW DFT in our DFT code, with a cutoff of 510 eV (around which the plane waves fade out), a 3×3 mesh of k-points shifted from Γ by 0.5 and 0.5 of a step, Gaussian smearing of 0.2 eV and a dipole correction. Each gas is one molecule in a box, at the same cutoff. Structures were converged on r²SCAN+rVV10's own forces, to 0.03 eV/Å unless a doubt says otherwise, by our optimiser, in which a learned potential only chooses the next point. Each energy is then a single point with a search for lower electronic states, magnetic ones included. That search keeps the metal's magnetic order.", "search": "Paths were searched with the potential PET-MAD (PET-MAD-S 1.6, learned from r²SCAN without spin), with D3(BJ) added. From 6 choices of reacting atoms it relaxed 160 poses with the bonds half made, tried to climb from 32 of them to saddles, and drove the bonds from 20 other starts, and found 20 paths, repeats included. The choices were of these sorts: over one Pd atom; with the molecule's Si brought to a Pd atom bonded to nine Pd, and its H to a Pd atom bonded to nine Pd; with only the ligand brought to a Pd atom bonded to nine Pd. A second learned potential made 98 further searches for saddles and relaxed 200 poses of the adsorbed gas. One of the lowest paths was then tried in DFT. A lower path, or another reaction altogether, may exist. Any barrier between the gas and the path's start wasn't searched for in DFT.", "zero_point_terms": "They are harmonic, from the vibrations of 6 atoms at and around the reacting bonds, with all the others held. Each is for r²SCAN+rVV10's own states, and needn't suit a method whose value is between others."}, "known_errors": ["This sort of step missed our check against measurements. Against 10 barriers from the gas to the dissociation of H₂, CH₄ and NH₃ on elemental metals, derived from experiments, r²SCAN+rVV10 was off by 0.34 eV on average (55% of their mean size), and too low in 9. Of 24 differences over 0.3 eV between those cases, r²SCAN+rVV10 had the right sign in 24, and was off by 0.26 eV (35%) on average. Most of the references are for a rigid face, where ours relaxes. That of H₂ on Ru is on the way in from the gas, where ours is a later saddle. No precursor was checked.", "In 97 random steps of this kind, searched with one potential, a second search with twice the tries found a path more than 0.1 eV lower, or one with no barrier, in 16, where barriers averaged 0.9 eV. Three slower ones hadn't ended, and neither search can find a mechanism that wasn't among its routes.", "On our structures, mostly of non-metals, VASP's single points repeated 133 of r²SCAN+rVV10's barriers to 0.008 eV on average (1% of their mean size), and 159 reaction energies to 0.012 eV (1%). A finer k-mesh moved such values by under 0.01 eV on average (under 1%), and by 0.17 eV at most.", "Energies are electronic ones, extrapolated to no smearing, with no zero-point, thermal or entropy terms and no spin–orbit coupling. They hold for this slab and coverage, and the slab's size wasn't varied for this case."], "doubts": ["Some of these results are doubtful; see the notes after them."], "reacting_bonds": {"site_and_mechanism": "with only the ligand brought to a Pd atom bonded to nine Pd", "bonds_to_break": ["Si65–H66"], "pairs_that_the_search_drew_together": ["H66–Pd53"]}, "outcome": "No barrier was found along this path. DFT followed it downhill to the reacted state. It starts 0.16 eV below the reactants apart, with the gas's nearest atom 3.1 Å from one of the surface's.", "values": [{"quantity": "barrier from the path's start to its end", "definition": "No saddle was found, in r²SCAN+rVV10. The other methods didn't test that.", "eV": {"r²SCAN+rVV10": 0.0}}, {"quantity": "reaction energy", "definition": "The energy of the path's end less that of the reactants apart. It's negative where the step releases energy. The product is the minimum in which this path ends, and may not be the lowest.", "eV": {"r²SCAN+rVV10": -2.58, "rev-vdW-DF2": -2.26, "RPBE": -1.33}, "zero_point_term_to_add_eV": {"r²SCAN+rVV10": -0.08}}, {"quantity": "reaction energy to the lowest product found", "definition": "The same equation's energy, to the lowest product of a separate search over sites and conformers, which a learned potential proposed and DFT relaxed. No path to that product was calculated. This case's series take this value. Its route or site, before it relaxed: with the molecule's Si brought to a Pd atom bonded to nine Pd, and its H to a Pd atom bonded to nine Pd. In it Si65 is bonded to H69, H68, H67, Pd49, Pd53 and Pd54; H66 is bonded to Pd51, Pd52 and Pd56.", "eV": {"r²SCAN+rVV10": -2.66, "rev-vdW-DF2": -2.34, "RPBE": -1.42}}], "notes": ["In rev-vdW-DF2 the atoms' moments differ much from r²SCAN+rVV10's in the surface before the step and the path's end.", "In RPBE the atoms' moments differ much from r²SCAN+rVV10's in the surface before the step and the path's end."], "states": {"about": "All of these are r²SCAN+rVV10's, unless a key names another method. An atom's number is its place in the cell, and a bonded neighbour is any atom within about 1.3 times the sum of the covalent radii, which at a saddle can be a mere contact. Energies count from the surface before the step, with any arriving gas far away. Stiff vibrations are the harmonic ones above 1300 cm⁻¹, of the atoms around the reacting bonds alone. Atoms' moments are Hirshfeld's. Where a molecule has no bound empty level, its LUMO is a state of its box. A d band's centre is taken from 10 eV below the Fermi level to 5 eV above. The dipole is the whole cell's, and is positive where its positive end is on top.", "in_order": [{"state": "the surface before the step", "is": "a minimum", "bonded_neighbours_Å": {"Pd53": "9 Pd at 2.75 to 2.76"}, "bader_charges_e": {"Pd53": -0.04}, "moments_muB": {"cell": 25.02, "Pd53": 0.33}, "work_function_eV": 5.27, "d_band_centres_from_the_fermi_level_eV": {"Pd53": -1.94}, "cell's_moment_by_method_muB": {"r²SCAN+rVV10": 25.0, "rev-vdW-DF2": 0.0, "RPBE": 0.0}, "dipole_e_Å": 0.0}, {"state": "the arriving gas", "is": "a molecule of SiH₄", "lengths_Å": {"Si65–H66": 1.48}, "stiff_vibrations_per_cm": [2237, 2242, 2242, 2244], "bonded_neighbours_Å": {"Si65": "H66 1.48, H68 1.48, H67 1.48, H69 1.48", "H66": "Si65 1.48"}, "bader_charges_e": {"Si65": 2.77, "H66": -0.69}, "homo_lumo_gap_eV": {"r²SCAN+rVV10": 8.81}}, {"state": "the path's start", "is": "no minimum, but the point from which DFT's free relaxation began, as the potential's search placed it", "energy_eV": -0.16, "lengths_Å": {"Si65–H66": 1.49, "H66–Pd53": 3.12}}, {"state": "the path's end", "is": "a minimum", "energy_eV": -2.58, "lengths_Å": {"Si65–H66": 2.95, "H66–Pd53": 1.83}, "stiff_vibrations_per_cm": [1594, 1607, 2205], "bonded_neighbours_Å": {"Pd53": "H66 1.83, Si65 2.28, 9 Pd at 2.72 to 2.90", "Si65": "H68 1.48, H67 1.74, H69 1.75, Pd53 2.28, Pd52 2.31, Pd49 2.33", "H66": "Pd58 1.77, Pd54 1.80, Pd53 1.83"}, "bader_charges_e": {"Pd53": -0.31, "Si65": 2.16, "H66": -0.1, "sum over the atoms from the gas": 0.66}, "moments_muB": {"cell": 22.92, "Pd53": 0.07, "Si65": 0.01, "H66": 0.0}, "work_function_eV": 5.03, "dipole_e_Å": 0.14, "other_bonds_since_the_reactants": "Pd49–Si65, Pd49–H67, Pd52–Si65, Pd52–H69, Pd53–Si65, Pd54–H66 and Pd58–H66 formed"}]}, "structures": {"about": "Positions in Å of the reacting groups and the atoms that hold them, with the vacuum along +z. The slab is periodic in its plane, so two bonded atoms may be printed a cell apart. The minima and saddles are r²SCAN+rVV10's.", "the path's start": "Pd49 0.00 6.35 12.73; Pd52 1.38 3.97 12.73; Pd53 2.76 6.35 12.75; Pd54 1.38 8.74 12.73; Pd58 4.13 8.74 12.73; Si65 2.90 6.29 17.28; H66 3.12 6.59 15.84; H67 1.74 7.06 17.78; H68 4.11 6.67 18.06; H69 2.64 4.84 17.45", "the path's end": "Pd49 -0.09 6.39 12.82; Pd52 1.38 3.86 12.81; Pd53 2.81 6.36 12.81; Pd54 1.36 8.77 12.78; Pd58 4.17 8.75 12.76; Si65 1.39 5.54 14.39; H66 2.78 8.01 13.58; H67 -0.20 6.23 14.48; H68 1.71 5.72 15.83; H69 1.15 3.80 14.46"}, "notes_on_the_results": {"doubts": ["r²SCAN+rVV10 makes this slab magnetic, which is probably an artefact of the functional, and an adsorbate that quenches its moments pays for that."]}, "run_times": ["search for the step's paths with the learned potential PET-MAD and D3(BJ) (69 atoms): 982 s on 16 vCPUs (AMD EPYC).", "first guesses at the step's saddles with the learned potential PET-MAD and D3(BJ) (69 atoms): 251 s on 16 vCPUs (Intel Xeon).", "searches for saddles and their ends with a learned potential, and not DFT, 2 runs (69 atoms): 12 to 24 s each on one shared H100.", "relaxations with a learned potential, and not DFT, 2 runs (69 atoms): 15 to 40 s each on one shared H100.", "checks of the proposed structures with the learned potential PET-MAD and D3(BJ), 2 runs (69 atoms): 14 to 50 s each on 8 vCPUs (Intel Xeon).", "r²SCAN+rVV10 relaxation in our DFT code, with the learned potential PET-MAD choosing the steps (64 atoms): 382 s on 16 vCPUs (AMD EPYC).", "r²SCAN+rVV10 single point in our DFT code, with a search for lower electronic states (64 atoms): 393 s on 16 vCPUs (AMD EPYC).", "r²SCAN+rVV10 relaxation of a molecule in our DFT code, with the learned potential PET-MAD choosing the steps (5 atoms): 16 s on 8 vCPUs (AMD EPYC).", "r²SCAN+rVV10 single point of a molecule in our DFT code, with a search for lower electronic states (5 atoms): 19 s on 8 vCPUs (AMD EPYC).", "r²SCAN+rVV10 search for saddles and their ends in our DFT code, with the learned potential PET-MAD choosing the steps (69 atoms): 799 s on 32 vCPUs (AMD EPYC).", "r²SCAN+rVV10 single point in our DFT code, with a search for lower electronic states, 6 runs (69 atoms): 180 to 221 s each on 32 vCPUs (AMD EPYC, Intel Xeon).", "search for the lowest product with the learned potential PET-MAD and D3(BJ) (69 atoms): 196 s on 16 vCPUs (Intel Xeon).", "r²SCAN+rVV10 relaxation in our DFT code, with the learned potential PET-MAD choosing the steps, 4 runs (69 atoms): 253 to 510 s each on 32 vCPUs (AMD EPYC, Intel Xeon).", "rev-vdW-DF2 single point in our DFT code, with a search for lower electronic states, 2 runs (69 atoms): 179 to 244 s each on 32 vCPUs (Intel Xeon).", "RPBE single point in our DFT code, with a search for lower electronic states, 2 runs (69 atoms): 131 to 139 s each on 32 vCPUs (AMD EPYC, Intel Xeon).", "rev-vdW-DF2 single point of a molecule in our DFT code, with a search for lower electronic states (5 atoms): 16 s on 8 vCPUs (AMD EPYC).", "RPBE single point of a molecule in our DFT code, with a search for lower electronic states (5 atoms): 9 s on 8 vCPUs (AMD EPYC).", "rev-vdW-DF2 single point in our DFT code, with a search for lower electronic states (64 atoms): 438 s on 16 vCPUs (Intel Xeon).", "RPBE single point in our DFT code, with a search for lower electronic states (64 atoms): 645 s on 16 vCPUs (Intel Xeon).", "r²SCAN+rVV10 force constants by finite differences in our DFT code (69 atoms): 1,200 s on 32 vCPUs (AMD EPYC).", "r²SCAN+rVV10 force constants by finite differences in our DFT code (5 atoms): 67 s on 8 vCPUs (AMD EPYC).", "r²SCAN+rVV10 force constants by finite differences in our DFT code (64 atoms): 936 s on 16 vCPUs (AMD EPYC 9755)."]}